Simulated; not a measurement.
{"subject": "InGaZnO₄ with B on 25% of the Zn sites (3.1×10²¹ cm⁻³)", "series": ["Dopants on 25% of the Zn sites of InGaZnO₄ (3.1×10²¹ cm⁻³)", "B on Zn in InGaZnO₄"], "host": {"name": "InGaZnO₄", "space_group": "R3m", "conventional_vectors_ang": {"a": [-1.655, 2.867, 0.0], "b": [3.311, 0.0, 0.0], "c": [0.0, 0.0, -25.765]}, "about": "Its lattice was relaxed beforehand in our DFT code, with r²SCAN. It's a crystal with its Ga and Zn in separate layers. Real IGZO has those mixed, and in transistors is mostly amorphous.", "conduction_edge_at": "Γ", "valence_edge_at": "0.33 of the way from Γ to Z"}, "cell": {"about": "One neutral dopant in a periodic cell with the undoped lattice, so the dopants form an ordered array, all of them substitutional, with no pairs, clusters or compensating defects. It doesn't show whether so much can be dissolved, or how much of it would be active in a real sample. In particular, one neutral dopant can't form a negative DX centre by taking another's electron.", "formula": "Zn3In4Ga4O16B", "nearest_dopants_apart_ang": 6.6, "vectors_ang": [[-3.311, 5.734, 0.0], [6.621, 0.0, 0.0], [0.0, -3.823, -8.588]]}, "structure": {"method": "r²SCAN in VASP 6.6.1 (our patched build), on a k-mesh of 4×4×4, shifted off Γ, with our own optimiser. PBEsol first relaxed 6 starts with no symmetry in a cell of 63 atoms: the dopant on its site, with its neighbours moved out or in, with a bond broken in either of two ways, and shaken. r²SCAN then relaxed the lowest few there, each with the symmetry that it nearly had, and the best once more with no symmetry and a bond stretched. The lowest, and up to three others that might be lower at this concentration, were then relaxed in this cell. A form with less symmetry is taken only if it's lower by about 0.03 eV. In r²SCAN, a dopant whose valence differs from the replaced atom's began with a moment, and unless one is given lost it, or was lower without it. A hybrid's own relaxation, which wasn't run, might trap a carrier that this leaves free.", "site": "Zn site, beside 4 O", "point_group": "m", "keeps_the_site's_symmetry": false, "dopant's_move_ang": 0.59, "bonds_ang": ["O 1.406", "O 1.406", "O 1.421", "O 2.787"], "the_replaced_atom's_bonds_ang": ["O 1.969", "O 1.993", "O 1.993", "O 1.993"], "atoms_near_the_dopant_ang": ["B 0.000 0.000 0.000", "O -0.876 -0.911 0.617", "O 0.352 1.214 0.617", "O 0.325 -0.188 -1.370", "O 2.296 -1.325 0.860", "Zn -2.857 -0.248 0.274", "Zn -1.214 2.598 0.274", "O 0.524 -0.302 2.957", "In 0.437 1.688 -2.760", "In -1.243 -1.223 -2.760", "Ga -1.139 -1.190 2.854", "Ga 0.461 1.581 2.854"], "other_forms": [{"energy_over_it_eV": 0.17, "site": "Zn site, beside 4 O", "point_group": "3m", "keeps_the_site's_symmetry": true, "dopant's_move_ang": 0.05, "bonds_ang": ["O 1.529", "O 1.551", "O 1.551", "O 1.551"]}], "notes": ["Here the host is distorted throughout the cell, which changes its bands too.", "Another site or form lies close, and the other methods might prefer it."]}, "lattice_strain": {"method": "r²SCAN in VASP 6.6.1 (our patched build): the doped cell's stress, less the undoped cell's and corrected for the plane waves' cutoff and the forces left on its atoms, over the host's stiffness. This is the strain that would free the cell, to first order, averaged over the dopant's orientations. It includes the free carriers' own effect. The bands below are at the undoped lattice, and the gap's further change is the undoped host's under this strain, in r²SCAN.", "known_error": "Against measured lattices, for 17 dopants in Si, Ge, diamond, GaAs, GaSb and two oxides, the median error in the strain over the dopants' density was 0.25 Å³, or 9%, with every sign right, which passed our check. In those oxides, Nb's in SrTiO₃ was 1% too large, and Sn's in In₂O₃ 37% too small. It has no layered host.", "mean_linear_strain_percent": -0.191, "by_axis_percent": {"across c": 0.404, "along c": -1.381}, "linear_strain_over_the_dopants'_density_ang3": -0.62, "gap's_further_change_eV": 0.052}, "bands": {"method": "Each method is a self-consistent run in VASP 6.6.1 (our patched build) on the structure above, with a Gaussian smearing of 0.08 eV and no spin–orbit coupling. Our own script unfolds its orbitals by projecting them on the host's Bloch states. A doped cell's band edge is where most of the weight of the host's edge state has gone, so the dopant's own states may lie in the gap beyond it. Where the dopant splits degenerate states, an edge or valley is the mean of those that fold onto one k-point of the cell. Changes are from the same cell with no dopant, and an edge's own shift is against the mean potential at the cores of the host's atoms beyond the dopant's neighbours. A share on an atom is that of the weight within all the atoms' spheres. Carriers count as free where over half of their orbital (or 35%, if that gives a whole number of them) lies on the host's few states nearest the edge, or nearly all on its nearest dozen, and the edge itself holds some. Two filled orbitals that share one such state evenly count as one. The plane waves reach 430 eV, with the PAW files B_GW, Ga_d_GW, In_d_GW, O_GW and Zn_GW. The undoped host's Fermi surface for that many carriers comes from fine k-meshes of its primitive cell, in the same method, at 0 K, and gives the rigid bands' values. The unfolded band's shift and slope at 2 pairs of k-points then give the values with the dopant, and those with the same carriers in a uniform background in its place. Those points lie away from the array's Bragg planes, on HSE06's surface for the nearest of 0.5, 1, 2 or 3 carriers in the cell. An ordered array also slows an orbital just by mixing in the host's states that it folds nearby, as a random alloy wouldn't. So the slope is divided by that which the same mixture of up to 14 of the nearest would have in the rigid bands. The Fermi level and the edges keep the array's repulsion between those states, except among nearly level ones, whose mean is taken. The optical mass is ne²/ε₀ωp², with ωp unscreened, so a measured plasma edge lies lower by about √ε∞. It has no enhancement by phonons. None of these functionals has the carriers' dynamical screening, which narrows a real doped crystal's gap, and only the hybrid has part of their exchange. The absorption edge is the lowest vertical transition that the carriers don't block, whether or not it's allowed, with no excitons or band tails. The band that holds no carriers is taken to shift as its edge does. The array folds host states near the conduction edge onto each other, and the dopant's self-consistent potential mixes them. The scattering potential is the root-mean-square matrix element between those that first become nearly level, about 2.69 eV from the edge and 1.12 Å⁻¹ apart, times the cell's volume. Where a second band is nearly level at the same wavevector, the mean includes the element with it too, which may be zero by symmetry. In the Born approximation the rate of scattering between them goes as its square. It isn't a mobility, and says nothing of scattering between other states. It's left out where the dopant mixes them strongly with further levels.", "known_error": "The masses missed our check against measured plasma energies: for 10 pairs of host and dopant, HSE06's median error was 32%, and the meta-GGAs' 19 to 34%. In HSE06, Mo in In₂O₃ got no mass, and counts as a miss. P in Ge was within 1%, Sn in In₂O₃ about 10% too light, C in GaAs 45% too heavy, and Nb in SrTiO₃ 65% too light. Two labs' masses for Al in ZnO themselves differ by a factor of 1.8. The rise of the absorption edge, or of the Fermi level over the valence edge, missed our check: for 10 donors in oxides and GaN, HSE06's was always above the measured one, by a median of 0.24 eV, or 82%, and the meta-GGAs' by 0.23 to 0.29 eV. It had the right order in 39 of the 41 pairs of one lab's samples that differ by over 0.05 eV. The gap's narrowing by carriers missed our check: for Si in β-Ga₂O₃ and Zn in GaAs, HSE06 gave only about 12% of that inferred from measurements, and the meta-GGAs about 5%. In our tests on F in ZnO and Al in Si, a cutoff of 620 eV with finer grids moved the meta-GGAs' change of gap, Fermi level and mass by at most 1%. For Al in 54 atoms of Si, a finer k-mesh moved HSE06's by 3%, 1% and under 1%. The array's shape matters. For 147 dopants in two shapes of cell, scaled to one concentration, r²SCAN's change of gap differed by a median of 0.012 eV (28% of it), and for one in ten by over 0.04 eV, or more than its own size. Between two shapes of cell, for 120 donors and acceptors in r²SCAN, the dopant's effect on the Fermi level differed by a median of 0.006 eV (2% of its depth), and for one in ten by over 0.04 eV (9%). Its effect on the mass differed by under 4% of the mass for nine in ten. ", "HSE06, a screened hybrid": {"k_mesh": "3×3×3, through Γ", "spin": "It was run without spin.", "outcome": "Each dopant gives 1 free electron to the host's conduction band, or 3.1×10²¹ cm⁻³.", "undoped_gap_eV": 2.996, "conduction_edge": {"shift_eV": -0.371, "weight_kept_percent": 93, "on_the_dopant_percent": 1.0}, "valence_edge": {"note": "It isn't well defined, since the dopant spreads its weight over levels that lie well apart.", "split_between": [{"shift_eV": -0.33, "weight_percent": 7}, {"shift_eV": 0.033, "weight_percent": 35}]}, "free_electrons": {"with_the_dopant": {"fermi_level_above_the_conduction_edge_eV": 2.014, "optical_mass_in_electron_masses": 0.635, "unscreened_plasma_energy_eV": 2.58}, "undoped_in_a_uniform_background": {"gap_change_eV": -0.244, "fermi_level_above_the_conduction_edge_eV": 2.116, "absorption_edge's_rise_eV": 1.874, "optical_mass_in_electron_masses": 0.607, "unscreened_plasma_energy_eV": 2.64}, "undoped_with_rigid_bands": {"fermi_level_above_the_conduction_edge_eV": 2.006, "absorption_edge's_rise_eV": 2.008, "optical_mass_in_electron_masses": 0.634, "optical_mass_by_axis": {"across c": 0.532}, "unscreened_plasma_energy_eV": 2.58, "states_at_the_fermi_level_per_eV_cm3": 3.2e+21}}, "band_at_the_fermi_surface": {"slope_over_the_undoped_band's": 1.0, "at_each_pair_of_k_points": [1.0, 0.99], "with_only_the_seven_nearest_put_down_to_the_array": 0.99, "with_the_array's_own_slowing": 0.98, "weight_kept_percent": 86, "on_the_dopant_percent": 0.6, "mostly_in_its_shell": "p", "on_the_replaced_atom_when_undoped_percent": 2.0}, "scattering_potential_for_electrons_eV_ang3": 60.0}, "r²SCAN, a meta-GGA": {"k_mesh": "6×6×6, shifted off Γ", "spin": "It was run without spin.", "outcome": "Each dopant gives 1 free electron to the host's conduction band, or 3.1×10²¹ cm⁻³.", "undoped_gap_eV": 1.748, "conduction_edge": {"shift_eV": -0.117, "weight_kept_percent": 93, "on_the_dopant_percent": 1.0}, "valence_edge": {"note": "It isn't well defined, since the dopant spreads its weight over levels that lie well apart."}, "free_electrons": {"with_the_dopant": {"fermi_level_above_the_conduction_edge_eV": 1.894, "optical_mass_in_electron_masses": 0.685, "unscreened_plasma_energy_eV": 2.48}, "undoped_in_a_uniform_background": {"gap_change_eV": -0.003, "fermi_level_above_the_conduction_edge_eV": 1.997, "absorption_edge's_rise_eV": 1.996, "optical_mass_in_electron_masses": 0.653, "unscreened_plasma_energy_eV": 2.55}, "undoped_with_rigid_bands": {"fermi_level_above_the_conduction_edge_eV": 1.979, "absorption_edge's_rise_eV": 1.981, "optical_mass_in_electron_masses": 0.655, "optical_mass_by_axis": {"across c": 0.56}, "unscreened_plasma_energy_eV": 2.54, "states_at_the_fermi_level_per_eV_cm3": 3.4e+21}}, "band_at_the_fermi_surface": {"slope_over_the_undoped_band's": 0.96, "at_each_pair_of_k_points": [0.96, 0.95], "with_only_the_seven_nearest_put_down_to_the_array": 0.95, "with_the_array's_own_slowing": 0.94, "weight_kept_percent": 86, "on_the_dopant_percent": 0.6, "mostly_in_its_shell": "p", "on_the_replaced_atom_when_undoped_percent": 1.9}, "scattering_potential_for_electrons_eV_ang3": 54.0}, "TASK, a meta-GGA made for band gaps": {"k_mesh": "6×6×6, shifted off Γ", "spin": "It was run without spin.", "outcome": "Each dopant gives 1 free electron to the host's conduction band, or 3.1×10²¹ cm⁻³.", "undoped_gap_eV": 2.669, "conduction_edge": {"shift_eV": -0.21, "weight_kept_percent": 92, "on_the_dopant_percent": 1.0}, "valence_edge": {"note": "It isn't well defined, since the dopant spreads its weight over levels that lie well apart.", "split_between": [{"shift_eV": -0.074, "weight_percent": 17}, {"shift_eV": -0.019, "weight_percent": 22}]}, "free_electrons": {"with_the_dopant": {"fermi_level_above_the_conduction_edge_eV": 1.831, "optical_mass_in_electron_masses": 0.677, "unscreened_plasma_energy_eV": 2.5}, "undoped_in_a_uniform_background": {"gap_change_eV": -0.074, "fermi_level_above_the_conduction_edge_eV": 1.933, "absorption_edge's_rise_eV": 1.862, "optical_mass_in_electron_masses": 0.646, "unscreened_plasma_energy_eV": 2.56}, "undoped_with_rigid_bands": {"fermi_level_above_the_conduction_edge_eV": 1.899, "absorption_edge's_rise_eV": 1.901, "optical_mass_in_electron_masses": 0.652, "optical_mass_by_axis": {"across c": 0.548}, "unscreened_plasma_energy_eV": 2.55, "states_at_the_fermi_level_per_eV_cm3": 3.3e+21}}, "band_at_the_fermi_surface": {"slope_over_the_undoped_band's": 0.96, "at_each_pair_of_k_points": [0.97, 0.96], "with_only_the_seven_nearest_put_down_to_the_array": 0.96, "with_the_array's_own_slowing": 0.94, "weight_kept_percent": 86, "on_the_dopant_percent": 0.6, "mostly_in_its_shell": "p", "on_the_replaced_atom_when_undoped_percent": 1.9}, "scattering_potential_for_electrons_eV_ang3": 55.0}, "LAK, a meta-GGA made for gaps and bonding": {"k_mesh": "6×6×6, shifted off Γ", "spin": "It was run without spin.", "outcome": "Each dopant gives 1 free electron to the host's conduction band, or 3.1×10²¹ cm⁻³.", "undoped_gap_eV": 1.981, "conduction_edge": {"shift_eV": -0.117, "weight_kept_percent": 93, "on_the_dopant_percent": 1.0}, "valence_edge": {"note": "It isn't well defined, since the dopant spreads its weight over levels that lie well apart."}, "free_electrons": {"with_the_dopant": {"fermi_level_above_the_conduction_edge_eV": 1.868, "optical_mass_in_electron_masses": 0.672, "unscreened_plasma_energy_eV": 2.51}, "undoped_in_a_uniform_background": {"gap_change_eV": 0.034, "fermi_level_above_the_conduction_edge_eV": 1.961, "absorption_edge's_rise_eV": 1.998, "optical_mass_in_electron_masses": 0.641, "unscreened_plasma_energy_eV": 2.57}, "undoped_with_rigid_bands": {"fermi_level_above_the_conduction_edge_eV": 1.952, "absorption_edge's_rise_eV": 1.954, "optical_mass_in_electron_masses": 0.642, "optical_mass_by_axis": {"across c": 0.554}, "unscreened_plasma_energy_eV": 2.57, "states_at_the_fermi_level_per_eV_cm3": 3.4e+21}}, "band_at_the_fermi_surface": {"slope_over_the_undoped_band's": 0.95, "at_each_pair_of_k_points": [0.96, 0.95], "with_only_the_seven_nearest_put_down_to_the_array": 0.95, "with_the_array's_own_slowing": 0.93, "weight_kept_percent": 86, "on_the_dopant_percent": 0.6, "mostly_in_its_shell": "p", "on_the_replaced_atom_when_undoped_percent": 2.0}, "scattering_potential_for_electrons_eV_ang3": 55.0}}, "run_times": ["PBEsol relaxation of a doped cell in VASP, 6 runs (63 atoms): 547 to 890 s each on 8 vCPUs (AMD EPYC).", "r²SCAN relaxation of a doped cell in VASP, 3 runs (63 atoms): 3,513 to 7,208 s each on 32 vCPUs (AMD EPYC, Intel Xeon).", "r²SCAN relaxation of a doped cell in VASP (28 atoms): 1,601 s on 8 vCPUs (AMD EPYC).", "r²SCAN relaxation of a doped cell in VASP (28 atoms): 1,138 s on 16 vCPUs (AMD EPYC).", "r²SCAN bands of the doped cell in VASP (28 atoms): 1,181 s on 16 vCPUs (AMD EPYC).", "r²SCAN stress of the doped cell in VASP (28 atoms): 1,707 s on 16 vCPUs (Intel Xeon).", "r²SCAN stress of the undoped cell in VASP (28 atoms): 1,023 s on 16 vCPUs (AMD EPYC).", "r²SCAN bands of the undoped cell in VASP (28 atoms): 681 s on 16 vCPUs (AMD EPYC).", "r²SCAN bands of the undoped cell with carriers in a uniform background in VASP (28 atoms): 618 s on 16 vCPUs (AMD EPYC).", "TASK bands of the doped cell in VASP (28 atoms): 1,533 s on 16 vCPUs (Intel Xeon).", "TASK bands of the undoped cell in VASP (28 atoms): 800 s on 16 vCPUs (Intel Xeon).", "TASK bands of the undoped cell with carriers in a uniform background in VASP (28 atoms): 610 s on 16 vCPUs (AMD EPYC).", "LAK bands of the doped cell in VASP (28 atoms): 781 s on 16 vCPUs (Intel Xeon).", "LAK bands of the undoped cell in VASP (28 atoms): 643 s on 16 vCPUs (AMD EPYC).", "LAK bands of the undoped cell with carriers in a uniform background in VASP (28 atoms): 654 s on 16 vCPUs (AMD EPYC).", "HSE06 bands of the doped cell in VASP (28 atoms): 2,809 s on 32 vCPUs (AMD EPYC).", "HSE06 bands of the undoped cell in VASP (28 atoms): 2,366 s on 32 vCPUs (AMD EPYC).", "HSE06 bands of the undoped cell with carriers in a uniform background in VASP (28 atoms): 2,464 s on 32 vCPUs (AMD EPYC)."]}